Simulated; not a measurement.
{"film": "amorphous InGaZnO₄ (cooled at 3 K/ps)", "defect": "one H in an oxygen vacancy", "series": "Single H atoms in oxygen vacancies in amorphous InGaZnO₄ (cooled at 3 K/ps), from site to site", "method": "Plane-wave PAW DFT in our DFT code, at the one k-point (¼, ¼, ¼) and at the film's own fixed lattice. r²SCAN found the structures, with the middle of a smooth cutoff at 330 eV in the searches and then at 540 eV. HSE06, DD-PBE0 and HISS are single points at those structures, at 510 eV. DD-PBE0 has 1/ε∞ = 0.275 of exact exchange, by the film's calculated ε∞, and HISS is a double range-separated hybrid. An even number of electrons was relaxed without spin, and then tested for a lower magnetic state in r²SCAN, but in the hybrids only at saddles with a narrow gap. \"HSE06, relaxed\" is no single point, but has each structure converged again in HSE06. At each charge DFT relaxed starting structures about the site, and for a full shell that stayed there a learned potential proposed more. The lowest form at the site was taken, which needn't be the lowest in the cell. Where hops were searched, it then settled, step by step, into any lower minimum that it reaches with its electrons kept, either over less than 0.2 eV or, if that minimum is no hop away, by a way no higher than its lowest hop. Values are for the settled form unless they say otherwise. Only forms with the H on metal were searched, and a hydroxyl beside trapped electrons may lie lower. Further electrons count as the defect's if a metal within 4.2 Å of the H has a good share of them, so their trap may be a new bond beside it. Some starts at −1 moved metals or an O by 1 to 3 Å to make room for one, and how fast such a form arises is unknown. The learned potential followed up only the first round of those starts, and only where that gave a new or lower form. A formation energy has the Fermi level at the conduction edge, counts O from ½O₂ and H from ½H₂ at rest, and has Kumagai and Oba's correction for a charge's images. A level (q/q′) is the Fermi level at which those charges tie. Levels are counted from the same method's conduction edge in the perfect cell, with its atoms at rest, so a negative one is in the gap and a positive one in the band. That edge is at Γ, from a 2×2×2 mesh. Electrons that spread over more than a quarter of the atoms are the band's, and give no value. Atoms' shares and charges, lengths and harmonic wavenumbers are r²SCAN's. A free energy adds the ideal gas and three modes for each atom that comes or goes, and no other change in the film's vibrations or edges. To see whether the glass itself had relaxed, each full shell's form was undone, with any missing O put back in the best of up to 25 holes. A form one hop away wasn't, and may include such a gain. It's the end of one of the lowest few hops, and others may end lower. In, Ga and Zn count as bonded to O within 2.65, 2.35 and 2.5 Å, and to H within 2.45, 2.2 and 2.25. A bond to O is broken or made if it passes that by 0.15 Å on both sides. Coordinates are in Å from the O, the vacant site, the H or the middle of two H.", "film's_making": "The film is modelled by 8 cubic, periodic and stoichiometric cells of 168 atoms, with no surface and no hydrogen of their own. A learned potential cooled each from a melt, at 3 K/ps from 1,900 to 700 K, at no pressure. r²SCAN relaxed the cells to zero pressure, though a cube keeps a shear stress of about 1 GPa, and aged them: it put a vacancy (neutral, and +2) or a proton at each O, or a hydride beside each metal atom, relaxed, undid that and relaxed again, and kept any form that was over 0.04 eV lower with no O–O or metal–metal bond. A wider search can still find lower ones. A sputtered or ALD film isn't made so, and its structure may differ.", "known_errors": "At 34 sites r²SCAN's search was repeated with twice the effort and another seed. Of their 60 forms, 49 kept their energy within 0.05 eV. Seven came out lower, by up to 0.4 eV (about 30% of r²SCAN's gap), and four higher, by up to 0.75. Forms in five compositions were relaxed again in cells eight times as large, in r²SCAN at the lower cutoff and with no new search. Some bare vacancies then gave their electrons to the band, and fell by 0.4 to 1.5 eV (30% of r²SCAN's gap or more), so the small cell can hold forms that a film wouldn't. They were all three neutral ones whose filled level lay within 0.3 eV of the conduction edge, three of 13 from there to 0.7, and seven of nine at +1 within 0.6, but none of 13 deeper forms. With electrons kept at the defect, 39 levels moved by 0.05 eV (root mean square; 4% of that gap), and 81 formation energies by 0.06, but 20 others, in which more than five atoms move over 0.5 Å, by 0.18 (15%). At the same structures, 16 r²SCAN levels differed in VASP by 0.04 eV, and 40 formation energies by 0.07 (root mean squares; 3 and 5% of the gap). From each method's conduction edge, 29 levels lay on average 0.57 eV higher in r²SCAN than in the RPA with G₀W₀'s edge, and 0.40 higher in HSE06 (19 and 14% of G₀W₀'s gap). DD-PBE0's and HISS's differed from the RPA's by 2 and 5% of it (root mean squares), though their gaps are 17% wider. Those tests were made before starts that rearrange the film were added at −1. With about twice the starts, that form's energy then stayed within 0.05 eV at 11 of 16 sites, fell at two, by up to 0.7 eV (about half of r²SCAN's gap), and rose at three, by up to 0.5. In cells eight times as large, 20 forms with two electrons trapped beside one H were relaxed again too. Five of the nine whose filled level lay over r²SCAN's conduction edge or within 0.3 eV of it gave them to the band, but none of 11 deeper ones. With their electrons kept, their levels moved by 0.05 eV (root mean square; 3% of r²SCAN's gap). ", "lab_check": "We found no measured thermodynamic level or formation energy of this defect in an amorphous film, so those and their trends with composition are unchecked. In crystalline ZnO, r²SCAN makes H on an O site a shallow donor, as is observed. Five of hydrogen's harmonic wavenumbers in crystalline ZnO and In₂O₃ were 5.3% from measured ones in r²SCAN (root mean square, with the stretches' anharmonicity taken out), which just misses our bar of 5%. This defect's two were 8% low and 5% high. HSE06's gap of amorphous InGaZnO₄ is 21% under measured ones, and DD-PBE0's and HISS's are 8 to 9% over.", "cell": {"atoms": "In24 Ga24 Zn24 O96", "side_Å": 12.8, "film's_density_g/cm³": 5.88}, "site": "cell 8, site 93 (In2GaZn), an O that was chosen at random, apart from its cell's others", "that_O_in_the_perfect_film": {"its_metals_(and_how_many_O_each_has)": "Ga at 1.85 Å (4 O), Zn at 1.96 Å (4 O), In at 2.16 Å (5 O), In at 2.38 Å (6 O)", "Bader_charge_e": -1.3, "electron's_potential_energy_over_the_mean_at_O_eV": -0.63, "atoms_within_3.5_Å_xyz": "O 0.00 0.00 0.00; Ga 1.29 -0.64 1.16; Zn -0.11 1.96 0.12; In -1.94 -0.60 0.74; In -0.04 -1.10 -2.11; O -1.83 -1.55 -1.12; O 2.03 -0.40 -2.14; O 2.28 -1.97 0.40; O -1.66 0.92 2.39; O 2.76 0.54 1.22; O 0.77 -1.14 2.80; O 0.89 2.53 1.69; O 1.50 2.71 -0.82; O -0.17 1.41 -2.89; Zn 1.73 1.48 -2.33; O -1.61 2.79 -0.64"}, "cell's_gap_eV": {"r²SCAN": 1.43, "HSE06": 2.55, "DD-PBE0": 3.5, "HISS": 3.5, "HSE06, relaxed": 2.6}, "calculated_static_permittivity_in_the_correction": 12.8, "charges": [{"charge": "+1", "starting_structures": "28", "hydrogen_is": "H on metal", "hydrogen": [{"nearest_O_Å": 2.63, "its_metals": "Ga at 1.68 Å (3 O), Zn at 1.76 Å (3 O)", "Bader_charge_e": -0.48}], "from_the_chosen_site_Å": 0.45, "film's_change": {"furthest_move": "O by 0.99 Å", "move_over_0.5_Å": "1 O", "bonds_made": "1 In–O"}, "atoms_within_3.5_Å_xyz": "H 0.00 0.00 0.00; Ga 1.03 -0.81 1.05; Zn -0.33 1.70 0.29; In -2.12 -0.95 1.11; In -0.32 -1.46 -2.15; O -0.18 -1.31 2.28; O -1.85 -1.79 -0.78; O 1.73 -0.74 -1.95; O 1.27 2.39 -0.67; O 2.51 0.26 1.37; Zn 1.47 1.16 -2.19; O -0.43 0.98 -2.73; O 0.62 2.21 1.86; O 2.01 -2.24 0.57; O -1.85 2.44 -0.48; O -1.97 0.67 2.59; Ga 2.52 2.04 0.76", "H's_wavenumbers_cm⁻¹": [1480, 1043, 738], "formation_energy_eV": {"r²SCAN": 3.84, "HSE06": 3.87, "DD-PBE0": 4.29, "HISS": 4.51, "HSE06, relaxed": 3.9}, "of_which_the_images'_correction_in_r²SCAN_eV": 0.11, "a_lower_form_one_hop_away": {"hop": "from H on metal to a hydroxyl", "barrier_in_r²SCAN_eV": 1.2, "formation_energy_eV": {"r²SCAN": 3.17, "HSE06": 3.2, "DD-PBE0": 3.65, "HISS": 4.03, "HSE06, relaxed": 3.23}}, "to_add_for_a_free_energy_eV": {"for its H, against 0.05 bar of H₂": {"100 °C": 0.32, "250 °C": 0.44}, "note": "Those two gases can't be in equilibrium together. In H₂, water sets a far lower potential for O, which wasn't calculated."}}, {"charge": "0", "starting_structures": "12, of which 6 gave electrons to the conduction band", "hydrogen_is": "H on metal", "hydrogen": [{"nearest_O_Å": 2.576, "its_metals": "Zn at 1.64 Å (3 O), In at 2.17 Å (5 O)", "Bader_charge_e": -0.46}], "trapped_electrons": {"of_the_highest_filled_level": "Ga with 3 O has 21% (and gains 0.43 e), In with 4 O has 13% (and gains 0.28 e)", "closest_of_those_metals": "Ga–In at 2.81 Å, against 3.26 in the perfect film"}, "from_the_chosen_site_Å": 0.79, "film's_change": {"furthest_move": "O by 1.03 Å", "move_over_0.5_Å": "3 O and 1 In", "bonds_broken": "2 In–O and 3 Zn–O", "bonds_made": "3 In–O and 2 Zn–O"}, "trapped_electrons'_Kohn–Sham_level_eV": {"r²SCAN": -0.17, "HSE06": -0.78, "DD-PBE0": -1.65, "HISS": -1.43, "HSE06, relaxed": -0.69}, "formation_energy_eV": {"r²SCAN": 5.12, "HSE06": 5.02, "DD-PBE0": 5.06, "HISS": 5.36, "HSE06, relaxed": 5.02}}, {"charge": "−1", "starting_structures": "70, of which 35 gave electrons to the conduction band, 4 trapped their charge elsewhere in the film and 2 went to another place or bonding", "hydrogen_is": "H on metal", "hydrogen": [{"nearest_O_Å": 2.554, "its_metals": "Zn at 1.78 Å (3 O), In at 1.93 Å (5 O), Zn at 2.16 Å (4 O)", "Bader_charge_e": -0.48}], "trapped_electrons": {"of_the_highest_filled_level": "Ga with 3 O has 17% (and gains 0.63 e), In with 4 O has 11% (and gains 0.43 e)", "closest_of_those_metals": "Ga–In at 2.63 Å, against 3.26 in the perfect film"}, "from_the_chosen_site_Å": 1.38, "film's_change": {"furthest_move": "O by 0.96 Å", "move_over_0.5_Å": "4 O, 2 In and 2 Zn", "bonds_broken": "3 In–O and 3 Zn–O", "bonds_made": "3 In–O and 2 Zn–O"}, "atoms_within_3.5_Å_xyz": "H 0.00 0.00 0.00; Zn -0.06 1.17 1.33; In 0.22 -1.82 -0.60; Zn 1.62 0.91 -1.10; O 0.07 1.59 -2.00; O 2.22 -0.88 -0.90; O 1.60 2.14 0.46; O -1.67 -2.13 0.32; O -1.50 2.26 0.67; Ga -1.42 2.21 -1.23; In -1.67 -1.08 2.13; Ga 0.92 -1.11 2.59; O 1.39 -2.41 1.37; O -0.07 -1.48 -2.76", "H's_wavenumbers_cm⁻¹": [1328, 900, 680], "trapped_electrons'_Kohn–Sham_level_eV": {"r²SCAN": -0.24, "HSE06": -0.91, "DD-PBE0": -1.77, "HISS": -1.51, "HSE06, relaxed": -0.91}, "formation_energy_eV": {"r²SCAN": 5.23, "HSE06": 4.87, "DD-PBE0": 4.52, "HISS": 4.89, "HSE06, relaxed": 4.84}, "of_which_the_images'_correction_in_r²SCAN_eV": 0.08, "to_add_for_a_free_energy_eV": {"note": "Those two gases can't be in equilibrium together. In H₂, water sets a far lower potential for O, which wasn't calculated."}}], "level_(+1/−1)_from_the_conduction_edge_eV": {"r²SCAN": 0.69, "HSE06": 0.5, "DD-PBE0": 0.12, "HISS": 0.19, "HSE06, relaxed": 0.47}, "that_level_with_the_lower_forms_one_hop_away_eV": {"r²SCAN": 1.03, "HSE06": 0.83, "DD-PBE0": 0.44, "HISS": 0.43, "HSE06, relaxed": 0.8}, "stable_charge_at_the_conduction_edge,_before_any_hop": {"r²SCAN": "+1", "HSE06": "+1", "DD-PBE0": "+1", "HISS": "+1", "HSE06, relaxed": "+1"}, "those_methods_agree_on_it": true, "formation_energy_of_this_site's_vacancy_with_no_H,_before_any_settling_elsewhere,_by_charge_eV": {"+2": {"r²SCAN": 5.08, "HSE06": 5.26, "DD-PBE0": 6.09, "HISS": 6.3, "HSE06, relaxed": 5.33}, "0": {"r²SCAN": 3.83, "HSE06": 3.62, "DD-PBE0": 3.68, "HISS": 4.05, "HSE06, relaxed": 3.62}}, "energy_of_filling_it_from_H₂,_for_each_H,_with_electrons_at_the_conduction_edge_eV": {"from charge 0 to +1": {"r²SCAN": 0.01, "HSE06": 0.24, "DD-PBE0": 0.61, "HISS": 0.46, "HSE06, relaxed": 0.28}, "from charge +2 to +1": {"r²SCAN": -1.24, "HSE06": -1.39, "DD-PBE0": -1.8, "HISS": -1.79, "HSE06, relaxed": -1.43}}, "notes": ["At charge 0, in r²SCAN, the highest filled level lies over the conduction edge or within 0.6 eV of it, so in a larger cell the band may take its electrons.", "At charge 0, the program warns of unconfirmed_state in HSE06, DD-PBE0 and HISS.", "At charge −1, in r²SCAN, the highest filled level lies over the conduction edge or within 0.3 eV of it, so in a larger cell the band may take its electrons."], "note_on_the_runs": "A run of rough relaxations has up to four, with the time of all and the steps of the longest.", "run_times": ["rough r²SCAN relaxations of a search, in our DFT code, 14 runs (168 atoms): 69 to 354 s each on 8 vCPUs (AMD EPYC).", "relaxations with a learned potential, and not DFT, 2 runs (168 atoms): 6 to 9 s each on one shared H100.", "rough r²SCAN relaxations of a search, in our DFT code, 34 runs (168 atoms): 86 to 3,903 s each on 4 vCPUs (AMD EPYC, Intel Xeon).", "r²SCAN relaxation and single point, in our DFT code, 5 runs (168 atoms): 213 to 1,093 s each on 8 vCPUs (AMD EPYC, Intel Xeon).", "single points in HSE06, DD-PBE0, HISS, with the search for lower states, in our DFT code, 2 runs (168 atoms): 41 s each on one H200.", "HSE06 relaxation and single point, in our DFT code, 2 runs (168 atoms): 24 s each on one H200.", "r²SCAN force constants by finite differences, in our DFT code, 3 runs (168 atoms): 241 to 402 s each on 8 vCPUs (AMD EPYC, Intel Xeon).", "single points in HSE06, DD-PBE0, HISS, with the search for lower states, in our DFT code, 2 runs (168 atoms): 54 to 156 s each on one H100.", "HSE06 relaxation and single point, in our DFT code, 2 runs (168 atoms): 28 to 76 s each on one H100.", "the molecule O₂ in each method, in our DFT code (2 atoms): 256 s on 8 vCPUs (AMD EPYC).", "the molecule H₂ in each method, in our DFT code (2 atoms): 149 s on 8 vCPUs (AMD EPYC).", "single points in r²SCAN, HSE06, DD-PBE0, HISS, with the search for lower states, in our DFT code (168 atoms): 112 s on one H200.", "single points in HSE06, with the search for lower states, in our DFT code (168 atoms): 37 s on one H200."]}